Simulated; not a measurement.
{"property": "charge levels of a point defect", "host": "crystalline InGaZnO₄, with Ga and Zn ordered in rows", "formula": "InGaZnO4", "space_group": "P2/m", "defect": "a vacancy of O", "symbol": "v_O", "method": "The defects' values and the gaps are calculated by DFT, and not measured. The main ones are the hybrid HSE06's, with PBE0's and r²SCAN's beside them where those were obtained. The program is the DFT code, a plane-wave PAW code, at 420 eV, with one mean-value k-point in each supercell. In every functional the cell is held at r²SCAN's lattice, and the host's sites and the distances between them are r²SCAN's. At each charge r²SCAN relaxed many starts in the small cell (sites, bonds made or broken, spins and random moves), and the best of those in the main cell. HSE06 then relaxed the best few at the charges that might be stable, with further starts where a carrier might settle on one atom. PBE0, whose gap is wider, relaxed HSE06's lowest states again. Charged cells have Kumagai and Oba's correction (Phys. Rev. B 89, 195205), by our own code, with the static permittivity. Band edges are the perfect crystal's in the same functional, a hybrid's from a coarse mesh plus r²SCAN's change to a fine one, and they aren't shifted to the measured gap. As a check of the size, r²SCAN's lowest structures were relaxed again in the large cell. There is no spin–orbit coupling, dispersion term or vibrational energy. Each run's spin is collinear and fixed. Open shells with no net spin were tried only on dangling bonds in a covalent crystal, or where some moments had turned over by themselves. Holes on separate anions were mostly tried only with parallel spins, so their net spin is undecided.", "known_error": "Against 60 measured levels of pairs, most of them in Si and none a deep one in an oxide, this method's HSE06 missed by 0.09 eV on average and by at most 0.42, so close levels or spins may be in the wrong order, and 14 of the 60 came out metastable or at or beyond a band's edge. Against 18 measured binding energies HSE06 missed by 0.21 eV on average and by at most 0.74, nearly always binding too strongly. Other functionals' values weren't checked against measurements. Levels in wide-gap oxides and nitrides are probably less sure, since they move with the share of exact exchange. The large cell moved about 95% of r²SCAN's levels and bindings by 0.09 eV or less, though it tends to move a layered host's further. Searching 61 defects again, with three times the random moves, found a lower state in HSE06 for 5 of them, by 0.2 to 0.5 eV, and at 7 of 183 stable charges.", "definitions": "Each charge has the lowest sites, shape and spin that were found for it, so a level may join states on unlike sites. Levels are thermodynamic. Stable charges, structures and unlabelled values are HSE06's. A level at or just beyond an edge is of a localised state, and may lie inside the real gap, above all where HSE06's is too narrow. Another functional's values are for the same charges, from its own valence band, and may lie outside its own gap. They're left out where no such state was obtained in it, or its lowest isn't counted. A state isn't counted if a carrier has over 30% of its weight spread on the far half of the atoms, so shallow, hydrogen-like levels are missing, and such a donor or acceptor shows as charged across the gap. Nor is one in which the host breaks down at an extreme charge, by joining its anions with more holes than the parts bring or by further atoms leaving their sites, though most that have a milder charge's shape do count, as do most pairs with v_O at +2. Such states weren't searched in full. A state's energy is its cell's less the perfect cell's, with its electrons exchanged at the valence band's top and no reservoir for its atoms. Its nearest atoms are in Å from its middle. An atom's moment is the spin in its share of the cell, which can be a neighbour's dangling bond's. A small v is a vacancy.", "notes_with_values_in_HSE06_unless_they_name_another_method": [], "band_gap_eV": {"HSE06": 2.98, "PBE0": 3.68, "r2SCAN": 1.78}, "stable_charges_in_HSE06": [2, 0], "charge_transition_levels": [{"transition": "(+2/0)", "above_valence_band_eV": {"HSE06": 2.53, "PBE0": 2.91, "r2SCAN": 1.49, "r2SCAN_in_the_large_cell": 1.46}, "below_conduction_band_in_HSE06_eV": 0.46}], "levels_of_metastable_charges_between": [{"transition": "(+2/+1)", "above_valence_band_eV": {"HSE06": 2.71, "PBE0": 3.1, "r2SCAN": 1.68, "r2SCAN_in_the_large_cell": 1.62}, "below_conduction_band_in_HSE06_eV": 0.27}, {"transition": "(+1/0)", "above_valence_band_eV": {"HSE06": 2.34, "PBE0": 2.72, "r2SCAN": 1.31, "r2SCAN_in_the_large_cell": 1.3}, "below_conduction_band_in_HSE06_eV": 0.64}], "states": [{"method": "HSE06", "charge": 2, "stable_for_fermi_levels_eV": [0.0, 2.53], "net_spin_μB": 0, "structure": "A 4-fold site of O is empty.", "energy_eV": {"HSE06": 563.739}, "of_which_Kumagai_Oba_correction_eV": 0.404, "nearest_atoms": ["Ga -0.01 -0.01 2.25", "O -1.46 -0.85 1.55", "In -1.82 -1.05 -1.08", "In 1.79 -1.03 -1.30", "In 0.01 2.08 -1.32", "O -1.56 0.87 -2.00", "O -0.02 -1.79 -2.00", "O -0.02 1.81 1.99", "O 1.56 -0.94 2.01", "O 1.61 0.93 -2.18"], "next_state_found": {"method": "HSE06", "higher_by_eV": {"HSE06": 0.14}, "net_spin_μB": 0, "structure": "A 4-fold site of O is empty."}}, {"method": "HSE06", "charge": 1, "stable_for_fermi_levels_eV": null, "net_spin_μB": 1, "structure": "A 4-fold site of O is empty. Its largest moments, in μB, are 0.15 on In, 0.13 on In and 0.12 on In.", "energy_eV": {"HSE06": 566.447}, "of_which_Kumagai_Oba_correction_eV": 0.088}, {"method": "HSE06", "charge": 0, "stable_for_fermi_levels_eV": [2.53, 2.98], "net_spin_μB": 0, "structure": "A 4-fold site of O is empty.", "energy_eV": {"HSE06": 568.79}, "of_which_Kumagai_Oba_correction_eV": 0, "nearest_atoms": ["Ga -1.41 -0.81 0.34", "Zn 0.04 1.69 0.38", "Zn 1.50 -0.81 0.38", "Ga 0.03 0.02 -2.42", "O -1.48 -0.86 -1.86", "O -0.01 1.81 -1.92", "O 1.56 -0.91 -1.92", "O -1.60 -0.92 2.31"], "next_state_found": {"method": "HSE06", "higher_by_eV": {"HSE06": 0.06}, "net_spin_μB": 0, "structure": "A 4-fold site of O is empty."}}], "search": {"charges_tried": [-2, -1, 0, 1, 2], "r2SCAN_relaxations_in_the_small_cell": 266, "r2SCAN_relaxations_in_the_main_cell": 22, "HSE06_relaxations": 10}, "host_crystal": {"lattice": "relaxed in r²SCAN", "primitive_cell_Å": ["6.6339 0.0247 0.0277", "-1.6478 2.8541 0.0000", "1.6985 0.9806 8.6079"], "atoms_Å": ["Ga 1.6543 2.8578 0.0470", "In 1.6927 2.8800 5.5759", "Ga 0.0327 1.9216 2.4968", "O 1.6350 2.8467 2.2002", "O 0.0520 1.9327 0.3436", "O 6.6606 1.9428 4.4664", "O 5.0066 0.9878 6.7130", "Zn 1.6929 0.9774 8.5639", "In 5.0097 2.8923 5.5897", "Zn 3.3403 1.9285 2.5878", "O 5.0529 2.9173 2.3209", "O 3.2680 1.8868 0.2505", "O 3.3670 1.9440 4.5695", "O 1.6662 0.9620 6.5822"], "static_permittivity_in_r2SCAN_xx_yy_zz": [9.2, 9.1, 17.2], "supercells": {"small": {"atoms": 84, "nearest_image_Å": 9.9}, "main": {"atoms": 168, "nearest_image_Å": 13.2, "matrix": [[-2, -3, 1], [0, 3, -1], [-1, -3, -1]], "k_point": [0.147, 0.187, -0.292]}, "large": {"atoms": 336, "nearest_image_Å": 17.3}}}, "run_times": ["search of many r²SCAN relaxations, four at a time, in the small cell, 5 runs (83 atoms): 662 to 1,456 s each on 16 vCPUs (AMD EPYC).", "r²SCAN relaxation, in the main cell, 23 runs: 56 to 227 s each on 8 vCPUs (AMD EPYC).", "HSE06 band edges, in the primitive cell (14 atoms): 20 s on 32 vCPUs (AMD EPYC).", "r²SCAN band edges, in the primitive cell, 2 runs (14 atoms): 8 to 75 s each on 32 vCPUs (AMD EPYC).", "HSE06 relaxation, in the main cell, 11 runs: 7 to 15 s each on one H100.", "r²SCAN relaxation, in the large cell: 64 s on 32 vCPUs (AMD EPYC).", "r²SCAN relaxation, in the large cell, 3 runs: 6 to 9 s each on one H100.", "PBE0 relaxation, in the main cell, 4 runs: 6 to 10 s each on one H100.", "PBE0 band edges, in the primitive cell (14 atoms): 19 s on 32 vCPUs (AMD EPYC)."]}